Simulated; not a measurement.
{"formula": "Zr3Ni3PdAs4", "space_group": "Pm", "property": "band gap", "method": {"name": "HSE06, without phonons or spin–orbit coupling", "program": "dft", "known_error": "In our tests HSE06 closed several narrow gaps, of up to 0.3 eV, and an optical one of 0.75 eV. A zero can also be false where the real crystal has a lower symmetry."}, "values": {"band_gap_eV": 0.0}, "structure": {"cell": {"a": 6.557, "b": 3.839, "c": 7.324, "beta": 90.05}, "sites": [["Zr", "1a", 0, 0, 0], ["Zr", "1a", 0.4876, 0, 0.8721], ["Zr", "1b", 0.5438, 0.5, 0.4891], ["Ni", "1a", 0.3938, 0, 0.2409], ["Ni", "1b", 0.1793, 0.5, 0.7426], ["Ni", "1b", 0.6421, 0.5, 0.1228], ["Pd", "1a", 0.8773, 0, 0.6106], ["As", "1a", 0.2579, 0, 0.5534], ["As", "1a", 0.7655, 0, 0.2872], ["As", "1b", 0.2753, 0.5, 0.0799], ["As", "1b", 0.7806, 0.5, 0.8163]], "relaxed_in": "r²SCAN", "starting_structure": "a calculated one from the Open Quantum Materials Database"}, "ground_state": {"method": "r²SCAN", "program": "dft", "energy_above_hull_meV_per_atom": 41, "band_gap_eV": 0.0, "magnetic_order": "none"}, "notes_on_the_results": {"notes": ["The valence and conduction bands overlap, by at least 0.52 eV."]}, "run_times": {"this_property": ["HSE06 single point with band energies (11 atoms, 105 k-points, bands at 16 k-points): 55 s on 16 vCPUs (AMD EPYC)."]}}